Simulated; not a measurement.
{"formula": "ZnBeSe2", "space_group": "I-42d", "property": "shifts of the vibrations at Γ with pressure", "method": {"name": "harmonic modes at Γ, from force constants by perturbation theory in r²SCAN, in cells with 2% less and more volume, with the shape and atoms relaxed", "program": "The DFT code, with our own scripts for the modes and their slopes", "known_error": "In our tests on 14 insulators without moments, half of 62 measured slopes, all under 10 cm⁻¹ per GPa, were met within 0.4, and nine in ten within 1.1."}, "notes": ["A Grüneisen parameter is −d ln ν/d ln V, and a slope is that times the frequency over the bulk modulus, both at zero pressure and 0 K.", "In our tests, two codes' Grüneisen parameters differed by up to 0.15 for lines above 170 cm⁻¹, and mostly by up to 0.4 for those from 90 to 150, and none under 90 was compared. For a line near 90 cm⁻¹ that pressure softens fast, they were −5.9 and −4.4.", "Polar modes are taken at their transverse frequencies.", "The remaining notes are on the crystal's structure and ground state.", "The gap in r²SCAN is typically 20 to 30% too narrow, by our tests."], "structure": {"cell": {"a": 5.434, "c": 10.711}, "sites": [["Zn", "4a", 0, 0, 0], ["Be", "4b", 0, 0, 0.5], ["Se", "8d", 0.2815, 0.25, 0.125]], "relaxed_in": "r²SCAN", "starting_structure": "a calculated one, made by putting other elements into a structure from the Materials Project or the Crystallography Open Database and relaxing it with the learned potential PET-OMat"}, "values": {"highest_mode_slope_cm-1_per_GPa": 10.4, "highest_mode_gruneisen_parameter": 1.47, "least_gruneisen_parameter_of_modes_from_50_cm-1": -0.5, "modes": [{"frequency_cm-1": 90, "symmetry": "E", "allowed_in": "Raman and infrared", "gruneisen_parameter": -0.5, "slope_cm-1_per_GPa": -0.7, "kinetic_energy_and_motion": "Zn 54%, Se 45%"}, {"frequency_cm-1": 115, "symmetry": "B1", "allowed_in": "Raman", "gruneisen_parameter": 0.2, "slope_cm-1_per_GPa": 0.4, "kinetic_energy_and_motion": "Zn 64%, Se 33%"}, {"frequency_cm-1": 122, "symmetry": "B2", "allowed_in": "Raman and infrared", "gruneisen_parameter": 0.3, "slope_cm-1_per_GPa": 0.6, "kinetic_energy_and_motion": "Se 52%, Zn 42%"}, {"frequency_cm-1": 145, "symmetry": "E", "allowed_in": "Raman and infrared", "gruneisen_parameter": 0.2, "slope_cm-1_per_GPa": 0.5, "kinetic_energy_and_motion": "Se 76%, Zn 19%"}, {"frequency_cm-1": 189, "symmetry": "A1", "allowed_in": "Raman", "gruneisen_parameter": 1.22, "slope_cm-1_per_GPa": 3.2, "kinetic_energy_and_motion": "Se 100%"}, {"frequency_cm-1": 190, "symmetry": "A2", "allowed_in": "neither Raman nor infrared", "gruneisen_parameter": 1.22, "slope_cm-1_per_GPa": 3.2, "kinetic_energy_and_motion": "Se 100%"}, {"frequency_cm-1": 208, "symmetry": "A2", "allowed_in": "neither Raman nor infrared", "gruneisen_parameter": 1.2, "slope_cm-1_per_GPa": 3.5, "kinetic_energy_and_motion": "Se 100%"}, {"frequency_cm-1": 211, "symmetry": "E", "allowed_in": "Raman and infrared", "gruneisen_parameter": 1.52, "slope_cm-1_per_GPa": 4.5, "kinetic_energy_and_motion": "Zn 55%, Se 44%"}, {"frequency_cm-1": 218, "symmetry": "E", "allowed_in": "Raman and infrared", "gruneisen_parameter": 1.78, "slope_cm-1_per_GPa": 5.4, "kinetic_energy_and_motion": "Se 57%, Zn 43%"}, {"frequency_cm-1": 222, "symmetry": "B2", "allowed_in": "Raman and infrared", "gruneisen_parameter": 1.44, "slope_cm-1_per_GPa": 4.4, "kinetic_energy_and_motion": "Se 70%, Zn 30%"}, {"frequency_cm-1": 228, "symmetry": "B1", "allowed_in": "Raman", "gruneisen_parameter": 1.44, "slope_cm-1_per_GPa": 4.5, "kinetic_energy_and_motion": "Se 65%, Zn 35%"}, {"frequency_cm-1": 440, "symmetry": "E", "allowed_in": "Raman and infrared", "gruneisen_parameter": 1.94, "slope_cm-1_per_GPa": 11.9, "kinetic_energy_and_motion": "Be 94%; stretches Be–Se"}, {"frequency_cm-1": 453, "symmetry": "B2", "allowed_in": "Raman and infrared", "gruneisen_parameter": 1.93, "slope_cm-1_per_GPa": 12.1, "kinetic_energy_and_motion": "Be 90%; stretches Be–Se"}, {"frequency_cm-1": 483, "symmetry": "E", "allowed_in": "Raman and infrared", "gruneisen_parameter": 1.41, "slope_cm-1_per_GPa": 9.5, "kinetic_energy_and_motion": "Be 96%; stretches Be–Se"}, {"frequency_cm-1": 512, "symmetry": "B1", "allowed_in": "Raman", "gruneisen_parameter": 1.47, "slope_cm-1_per_GPa": 10.4, "kinetic_energy_and_motion": "Be 97%; stretches Be–Se"}], "bulk_modulus_GPa": 72, "percent_change_of_axes_for_1_percent_of_volume": {"a": 0.32, "c": 0.35}}, "ground_state": {"method": "r²SCAN", "program": "dft", "energy_above_hull_meV_per_atom": 10, "magnetic_order": "none"}, "notes_on_the_results": {"notes": ["A separate calculation of its harmonic spectrum, by frozen waves, found no imaginary mode at its own wavevectors."]}, "run_times": {"this_property": ["r²SCAN relaxation in a fixed cell, 5 runs (8 atoms, 245 k-points): from 12 s (1 step) to 25 s (2 steps) on 4 vCPUs (AMD EPYC), summing to 93 s.", "r²SCAN DFPT Γ-point phonons with their ground state, 3 runs (8 atoms, 75 k-points): 9 to 13 s each on 16 vCPUs (AMD EPYC), summing to 35 s.", "Together these used 16 vCPU-minutes."]}}